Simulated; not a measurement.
{"formula": "CePtSnH2", "space_group": "P6_3/mmc", "property": "magnetic ground state among collinear orders", "method": {"name": "r²SCAN", "program": "dft", "known_error": "On compounds of Ce, Yb and the actinides in our tests, it told rightly whether a magnet has a net moment or is an antiferromagnet in 29 of 41, and gave moments to 30 of 43 that have no magnetic order. Its competing phases and elements may have used any of our builds. Put on one zero, their energies agreed within 0.13 meV per atom in nine of ten, but about one magnetic run in fifty ended in another state."}, "notes": ["The moments are spins alone, and a site's is that within a sphere whose radius is about 0.4 of its atom's shortest bond.", "The values with spin–orbit coupling rest on a further run, with no atom moved and the spins started along c. All the others leave it out. A small change in Ce's spin doesn't show that the coupling matters little.", "The polarisation is averaged over about 0.1 eV.", "r²SCAN leaves the 4f electron of trivalent Ce at the Fermi level, which can make an insulator a metal. A partly filled 4f shell has several states in r²SCAN, and a calculation can end in one that is up to 0.1 eV per atom above the lowest.", "r²SCAN can give a metal moments that are too large, or that the real one lacks, and can choose the wrong order.", "The moment on Ce is the spin alone, without the orbital moment, which opposes the spin and is usually larger."], "caution": "Some of these results are doubtful; see the notes after them.", "structure": {"cell": {"a": 4.606, "c": 8.489}, "sites": [["Ce", "2a", 0, 0, 0], ["Pt", "2c", "1/3", "2/3", 0.25], ["Sn", "2d", "1/3", "2/3", 0.75], ["H", "4f", "1/3", "2/3", 0.05]], "relaxed_in": "r²SCAN", "starting_structure": "a calculated one, made by putting other elements into a structure from the Materials Project or the Crystallography Open Database and relaxing it with the learned potential PET-OMat"}, "values": {"magnetic_order": "ferromagnetic", "kind_of_order_is_decided_in_this_method": false, "net_moment_μB_per_formula_unit": 0.93, "magnetisation_T": 0.14, "site_moments_μB": {"Ce": 0.94}, "spin_polarisation_at_fermi_level_percent": 34, "with_spin_orbit": {"sizes_of_spin_moments_μB": {"Ce": 0.93}, "net_spin_moment_μB_per_formula_unit": 0.98}, "without_it_on_the_same_k_points": {"sizes_of_spin_moments_μB": {"Ce": 0.95}, "net_spin_moment_μB_per_formula_unit": 1.02}, "list_of_orders": [{"order": "parallel spins", "energy_meV_per_magnetic_atom": 0}, {"order": "spins opposed in none of the Ce–Ce pairs at 4.24 Å and 2/3 at 4.61 Å", "energy_meV_per_magnetic_atom": 0.4}, {"order": "spins opposed in half of the Ce–Ce pairs at 4.24 Å and 2/3 at 4.61 Å", "energy_meV_per_magnetic_atom": 1.1}, {"order": "spins opposed in half of the Ce–Ce pairs at 4.24 Å and none at 4.61 Å", "energy_meV_per_magnetic_atom": 1.2}, {"order": "spins opposed in all of the Ce–Ce pairs at 4.24 Å and 2/3 at 4.61 Å", "energy_meV_per_magnetic_atom": 2.3}]}, "ground_state": {"method": "r²SCAN", "program": "dft", "energy_above_hull_meV_per_atom": 0}, "notes_on_the_results": {"notes": ["By their coarse meshes of k-points, the list's energies can be several meV off.", "The magnetic order is undecided, since the lowest states are too close to rank with confidence. One of them has opposed spins and no net moment, and the values are for another.", "This is the lowest state found from seven collinear starts. The list's distances and energies, per Ce, are from rougher runs with fewer k-points, on the structure relaxed from parallel spins. With the two compared states relaxed and with the full k-points, the best other state of short period lies 2.0 meV per Ce higher. An order that turns over less often, as with two layers up and two down, or unevenly, as with one spin in four, lies closer to parallel spins, at +1.1 meV per Ce with the full k-points, but isn't counted as the best other state. The list leaves out further states, from +3.7 up."]}}